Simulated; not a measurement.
{"formula": "Pt2NiGe", "space_group": "I4/mcm", "property": "magnetic moments under pressure", "method": {"name": "r²SCAN, from cells of slightly less and more volume with the shape and atoms relaxed, at 0 K", "program": "dft", "known_error": "In our tests of r²SCAN on three strongly magnetic metals, the net moment's fall with pressure was within 12% of the measured one in two of them, but three times too small in YFe₂, and in 29 crystals whose d ln m/d ln V was 1 or more, another meta-GGA found no magnetic order in half, and typically differed by a factor of two in the rest."}, "notes": ["The values leave out spin–orbit coupling."], "caution": "Some of these results are doubtful; see the notes after them.", "values": {"log_moment_slope_with_log_volume": 2.19, "hydrostatic_bulk_modulus_GPa": 210}, "structure": {"cell": {"a": 5.477, "c": 7.443}, "sites": [["Pt", "8h", 0.2238, 0.7238, 0], ["Ni", "4a", 0, 0, 0.25], ["Ge", "4b", 0, 0.5, 0.25]], "relaxed_in": "r²SCAN", "starting_structure": "a calculated one from the Open Quantum Materials Database"}, "ground_state": {"method": "r²SCAN", "program": "dft", "energy_above_hull_meV_per_atom": 54, "magnetic_order": "antiferromagnetic"}, "notes_on_the_results": {"notes": ["With 2% less and more volume (steps of 0.02 in ln V), and the shape and atoms relaxed, in the same magnetic order, the pressure changes by +4.42 and −3.97 GPa, which is a bulk modulus of 210 GPa. Each 1% of volume changes a by 0.31% and c by 0.37%.", "The integral of the spin density's size, which is 0.16 μB per atom, changes by −4.32% when squeezed and by +4.44% when stretched, so d ln m/d ln V is 2.19.", "Its elastic constants didn't settle whether the structure is mechanically stable, and these results are for it with its symmetry kept.", "The remaining notes are on the crystal's structure and ground state.", "Another structure of this formula, one from the Materials Project in space group Fmmm, lies 38 meV per atom below the crystal.", "Only some starts reach its moments, and DFT often gives such a metal moments that the real one lacks, so this one's may not be real."]}, "run_times": {"this_property": ["r²SCAN relaxation in a fixed cell, 7 runs (8 atoms, 9×9×9 k-mesh, spin-polarised): from 19 s (1 step) to 29 s (3 steps) on 16 vCPUs (AMD EPYC), summing to 2.5 min."]}}